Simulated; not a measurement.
{"property": "adsorption energy", "adsorbate": "PhSH", "adsorbate_name": "benzenethiol", "adsorbate_formula": "C6H6S", "surface": "bare Cu₂O(111)", "series": ["Adsorption of H2S and the thiols, RSH, on bare Cu₂O(111), changing the group R", "Adsorption of substituted benzenes on bare Cu₂O(111), changing the substituent", "Adsorption of PhSH on bare oxides, changing the oxide"], "definition": "The energy of the slab with one adsorbate, less those of the relaxed clean slab and the free adsorbate, so that a negative one means binding. It has no zero-point, thermal or spin–orbit term.", "method": "Plane-wave PAW DFT, with a dipole correction and Gaussian smearing of 0.01 eV, extrapolated to none. r²SCAN+rVV10 relaxed the slabs at a cutoff of 570 eV with the Γ point. rev-vdW-DF2, RPBE-D3, HSE06-D3 and ωB97M-V are self-consistent single points on those structures, at 510 eV (570 for ωB97M-V). D3 is the dftd3 library's, with zero damping for RPBE and Becke–Johnson damping for HSE06. The free adsorbate is in a box, at Γ, relaxed from a conformer that the learned potential OrbMol chose. The DFT code's cutoffs are the middle of a smooth edge, and its single points have its search for lower electronic states. The slab's runs have no spin, and that with the adsorbate was tested for a magnetic state.", "slab": "The slab was cut from the bulk crystal, with 4 trilayers, of which the lowest 2 are held. Its back is bare and relaxed. Its cell has 32 O and 64 Cu, and one adsorbate on one side, which is 0.81 per nm².", "search": "The learned potential PET-MAD with D3 and another learned potential proposed poses from 240 starts and 64 further moves. DFT took a few steps in 10 trials, and went on to relax 4. The search was for the whole molecule, and didn't look for its reactions, whose products may lie much lower. Starts were put in contact, so a barrier may lie between the gas and a structure here.", "known_errors": "Against 25 measured energies of small molecules on bare MgO, TiO₂ and ZnO, r²SCAN+rVV10 passed our check. It missed them by 0.12 eV on average (20% of their mean), always binding too strongly, and changes between like cases by 0.08 eV (23%). The other methods' errors in the energies were 9% in rev-vdW-DF2, 17% in RPBE-D3, 24% in HSE06-D3 and 19% in ωB97M-V. None of those adsorbates had S, so this case counts as unchecked. In 76 adsorptions of molecules on silicon and, less often, its oxide and nitride, mostly weak ones, the mean differences from our values corrected to CCSD(T) were 8% (0.05 eV) for r²SCAN+rVV10, 10% for rev-vdW-DF2, 12% for ωB97M-V, 15% for RPBE-D3 and 17% for HSE06-D3. In 70 random cases, two searches that were at least as thorough as this one differed by over 0.05 eV in five (by up to 1.2 eV, or about 50%), and in a sixth only one of them found a minimum with the molecule whole. So a lower structure is missed in a few per cent or more. In 25 cases, 1.3 to 2 times the area moved the energy by 0.02 eV on average (1%), and 0.19 at most. In 27 cases on nine crystalline faces, a slab half as thick again moved it by 0.01 eV on average (1%) and 0.08 at most, but on rutile TiO₂(110) the thickness moved it by up to 0.3 eV (12%).", "notes": ["This is the stoichiometric face, whose singly bonded Cu have sunk sideways, 1.6 Å from their sites, and move easily. A face without them may be more stable, and wasn't tried.", "Relaxed again without the adsorbate, the slab ended 0.11 eV below its first form in r²SCAN+rVV10, and the energies count from that lower one. The search was then made again on the lowered slab, and its counts are of that second one."], "adsorption_energy_eV": {"r²SCAN+rVV10": -1.8, "rev-vdW-DF2": -1.55, "RPBE-D3": -1.87, "HSE06-D3": -2.03, "ωB97M-V": -1.9}, "agreement": "The 5 functionals agree on the sign. They span 0.48 eV, or 27% of r²SCAN+rVV10's value.", "log10_of_the_desorption_rate_per_s": {"about": "Only an estimate, which takes the binding energy for the barrier. Its prefactor of 1e16 per second is assumed, and could be off by two or three powers of ten. Each 0.1 eV of error in the energy is about another, and r²SCAN+rVV10 mostly binds too strongly, so the true rate is probably higher, and may lie outside the range. A reaction may come first.", "150 °C": {"r²SCAN+rVV10": -5, "range_over_the_functionals": [-8, -2]}, "300 °C": {"r²SCAN+rVV10": 0, "range_over_the_functionals": [-2, 2]}}, "in_r²SCAN+rVV10": {"geometry": {"about": "A bond here is a distance within 0.4 Å of the sum of two covalent radii, or 0.3 Å with H.", "binding": "Its S is bonded to 1 Cu of the surface.", "bonds_to_the_surface": {"adsorbate S (which had bonds to 1 C and 1 H) to surface Cu (which had bonds to 1 O)": {"ang": [2.17], "bond_index_ICOBI": [0.42]}}, "height_of_its_lowest_S_over_the_outermost_O_ang": 1.65, "its_most_changed_bonds_free_and_adsorbed_ang": {"S–C": [[1.762, 1.789]], "S–H": [[1.341, 1.351]]}, "angles_free_and_adsorbed_deg": {"at its bonded S": [[96.8], [96.5]]}, "largest_move_in_the_slab_but_for_H_ang": {"Cu": 0.92}, "shortest_distance_to_its_periodic_images_ang": 6.29}, "parts_of_the_energy_eV": {"straining_the_slab": 0.38, "straining_the_adsorbate": 0.02, "between_its_periodic_images_without_the_slab": 0.0, "joining_the_two_in_those_shapes": -2.2}, "rVV10's_term_within_the_whole_eV": -0.51, "bader_charges_e": {"net_on_the_adsorbate's_atoms": 0.15, "at_its_closest_bonds_before_and_after": {"adsorbate S (which had bonds to 1 C and 1 H)": [0.1, 0.07], "surface Cu (which had bonds to 1 O)": [0.33, 0.47]}}, "dipole_of_the_free_adsorbate_debye": 1.03, "shift_of_the_vacuum_level_on_adsorption_eV": -0.68, "other_relaxed_structures": [{"binding": "Its S is bonded to 1 Cu of the surface; 2 of its C are each bonded to 1 Cu of the surface.", "closest_bonds": ["adsorbate S (which had bonds to 1 C and 1 H) to surface Cu (which had bonds to 1 O), 2.23 Å", "adsorbate C (which had bonds to 2 C and 1 H) to surface Cu (which had bonds to 1 O), 2.14 Å"], "energy_from_the_same_zero_eV": -1.79}], "structure": {"about": "In Å, from the slab's nearest atom, with z along the outward normal.", "cell_ang": [[11.965, 0.0, 0.0], [-5.982, 10.362, 0.0], [0.0, 0.0, 30.0]], "adsorbate": ["S 0.16 -0.17 2.15", "C -0.03 -1.89 2.59", "C -1.33 -2.35 2.80", "C -1.53 -3.71 3.06", "C -0.45 -4.58 3.11", "C 0.84 -4.10 2.91", "C 1.06 -2.76 2.64", "H 1.51 -0.14 2.24", "H -2.17 -1.68 2.74", "H -2.54 -4.07 3.21", "H -0.62 -5.64 3.28", "H 1.68 -4.79 2.94", "H 2.06 -2.39 2.46"], "nearest_atoms_of_the_slab": ["Cu 0.00 0.00 0.00", "O 2.98 -1.45 0.38", "O -3.38 -2.16 0.51", "Cu 1.49 -2.26 -0.29", "Cu 2.90 0.24 -0.27", "O -0.07 -6.73 0.57", "Cu -1.78 -2.68 -0.16", "Cu -0.06 -5.04 -0.07", "O -0.06 -3.25 -0.53", "Cu -3.53 -0.49 -0.17", "Cu 4.25 -2.59 -0.18", "O -0.50 3.05 0.58", "Cu 1.08 2.57 -0.17", "Cu -2.45 -5.05 -0.39", "O 2.81 2.07 -0.52", "Cu -1.97 2.23 -0.05"]}}, "orbital_levels_from_the_vacuum_eV": {"about": "A thin slab's edges differ from a thick crystal's, and may be those of either face. An empty level within 1.2 eV of the vacuum is left out.", "r²SCAN+rVV10": {"free_adsorbate": {"highest_filled": -5.56}, "clean_slab_on_the_mesh": {"highest_filled": -5.04, "lowest_empty": -4.18}, "with_the_adsorbate_on_the_mesh": {"highest_filled": -4.36, "lowest_empty": -3.45, "shares_of_those_on_the_adsorbate": [0.0, 0.01]}}, "HSE06": {"free_adsorbate": {"highest_filled": -6.02}, "clean_slab_on_the_mesh": {"highest_filled": -5.63, "lowest_empty": -3.61}, "with_the_adsorbate_on_the_mesh": {"highest_filled": -4.99, "lowest_empty": -2.91, "shares_of_those_on_the_adsorbate": [0.0, 0.01]}}}, "runs_below": "They are those on the slab with its adsorbate, and any that ran out of memory. The references' had like inputs, and are left out with their warnings. The first steps were stopped after six on purpose, which the DFT code can call a failure.", "run_times": ["relaxations with a learned potential, and not DFT, 2 runs (109 atoms): 45 to 47 s each on one shared H100.", "search for poses with the learned potential PET-MAD-S 1.6.0 and D3, 2 runs (109 atoms): 1,368 to 1,618 s each on 16 vCPUs (AMD EPYC, Intel Xeon).", "r²SCAN+rVV10 first steps from several poses in the DFT code, 6 runs (109 atoms): 240 to 1,720 s each on 8 vCPUs (AMD EPYC, Intel Xeon).", "r²SCAN+rVV10 relaxation, 8 runs (109 atoms): 41 to 940 s each on 8 vCPUs (AMD EPYC, Intel Xeon).", "r²SCAN+rVV10 single point, 5 runs (109 atoms): 493 to 1,199 s each on 8 vCPUs (AMD EPYC, Intel Xeon).", "rev-vdW-DF2 and RPBE single points (109 atoms): 92 s on 8 vCPUs (AMD EPYC).", "HSE06 single point (109 atoms): 957 s on 8 vCPUs (Intel Xeon).", "run in the DFT code that needed more memory: 2,571 s on 8 vCPUs (Intel Xeon).", "ωB97M-V single point (109 atoms): 1,154 s on 16 vCPUs (AMD EPYC)."]}